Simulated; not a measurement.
{"formula": "CaBPO5", "space_group": "P3_121", "property": "infrared spectrum", "method": {"name": "r²SCAN, from the harmonic vibrations at Γ and the Born charges", "program": "dft", "known_error": "In our tests of r²SCAN on 200 measured infrared and Raman lines of 41 crystals, half of the frequencies were within 1.6% and nine in ten within 7%, soft ones worst, but no intensity was compared with a measurement."}, "notes": ["By symmetry, the optical modes are 10A1, seen in Raman spectra alone; 13A2, seen in infrared spectra alone; and 23E, seen in both Raman and infrared spectra.", "Only a few kinds of bond are examined in naming a mode's motion, so it may also stretch others.", "The lines are at their harmonic, transverse frequencies, and a negative one is imaginary. Stability away from Γ wasn't calculated. Intensities are areas, averaged over directions and for a mole of the formula as it's written. A relative one has the largest as 100, and is null where symmetry forbids the line. Brackets give the direction of the field that is absorbed. Only the main shares of the kinetic energy are given.", "The remaining notes are on the crystal's structure and ground state.", "The gap in r²SCAN is typically 20 to 30% too narrow, by our tests."], "caution": "Some of these results are doubtful; see the notes after them.", "structure": {"cell": {"a": 6.623, "c": 6.723}, "sites": [["Ca", "3a", 0.3982, 0, "1/3"], ["B", "3a", 0.8977, 0, "1/3"], ["P", "3b", 0.4186, 0, "5/6"], ["O", "3b", 0.9521, 0, "5/6"], ["O", "6c", 0.1368, 0.6033, 0.3193], ["O", "6c", 0.158, 0.3502, 0.0403]], "relaxed_in": "r²SCAN", "starting_structure": "a calculated one from the Materials Project"}, "values": {"infrared_active_lines": 36, "strongest_line_cm-1": null, "as_calculated_for_the_unstable_structure": {"strongest_line_cm-1": 973, "its_intensity_km_per_mol": 970, "total_intensity_km_per_mol": 6442, "highest_polar_longitudinal_frequency_cm-1": 1278, "lines": [{"frequency_cm-1": -117, "symmetry": "A2 (∥ c)", "relative_intensity": 0, "raman_active": false, "kinetic_energy": "O 94%"}, {"frequency_cm-1": 61, "symmetry": "E (⊥ c)", "relative_intensity": 0, "raman_active": true, "kinetic_energy": "O 86%"}, {"frequency_cm-1": 101, "symmetry": "A2 (∥ c)", "relative_intensity": 1, "raman_active": false, "kinetic_energy": "O 62%, Ca 24%"}, {"frequency_cm-1": 118, "symmetry": "E (⊥ c)", "relative_intensity": 0, "raman_active": true, "kinetic_energy": "Ca 95%"}, {"frequency_cm-1": 127, "symmetry": "A2 (∥ c)", "relative_intensity": 25, "raman_active": false, "kinetic_energy": "Ca 67%, O 25%"}, {"frequency_cm-1": 137, "symmetry": "A1", "relative_intensity": null, "raman_active": true, "kinetic_energy": "Ca 98%"}, {"frequency_cm-1": 142, "symmetry": "E (⊥ c)", "relative_intensity": 20, "raman_active": true, "kinetic_energy": "Ca 82%"}, {"frequency_cm-1": 157, "symmetry": "A2 (∥ c)", "relative_intensity": 0, "raman_active": false, "kinetic_energy": "O 75%, P 23%"}, {"frequency_cm-1": 182, "symmetry": "E (⊥ c)", "relative_intensity": 1, "raman_active": true, "kinetic_energy": "O 82%"}, {"frequency_cm-1": 228, "symmetry": "E (⊥ c)", "relative_intensity": 11, "raman_active": true, "kinetic_energy": "O 59%, Ca 25%, P 16%"}, {"frequency_cm-1": 239, "symmetry": "A1", "relative_intensity": null, "raman_active": true, "kinetic_energy": "O 99%"}, {"frequency_cm-1": 256, "symmetry": "E (⊥ c)", "relative_intensity": 19, "raman_active": true, "kinetic_energy": "Ca 52%, O 41%"}, {"frequency_cm-1": 261, "symmetry": "A2 (∥ c)", "relative_intensity": 0, "raman_active": false, "kinetic_energy": "Ca 74%, O 22%"}, {"frequency_cm-1": 269, "symmetry": "A1", "relative_intensity": null, "raman_active": true, "kinetic_energy": "O 81%, P 17%"}, {"frequency_cm-1": 279, "symmetry": "E (⊥ c)", "relative_intensity": 0, "raman_active": true, "kinetic_energy": "O 76%, P 18%"}, {"frequency_cm-1": 285, "symmetry": "E (⊥ c)", "relative_intensity": 0, "raman_active": true, "kinetic_energy": "O 89%"}, {"frequency_cm-1": 349, "symmetry": "A2 (∥ c)", "relative_intensity": 4, "raman_active": false, "kinetic_energy": "O 85%"}, {"frequency_cm-1": 375, "symmetry": "A1", "relative_intensity": null, "raman_active": true, "kinetic_energy": "O 88%"}, {"frequency_cm-1": 381, "symmetry": "E (⊥ c)", "relative_intensity": 0, "raman_active": true, "kinetic_energy": "O 87%"}, {"frequency_cm-1": 408, "symmetry": "E (⊥ c)", "relative_intensity": 5, "raman_active": true, "kinetic_energy": "O 89%"}, {"frequency_cm-1": 418, "symmetry": "A1", "relative_intensity": null, "raman_active": true, "kinetic_energy": "O 94%"}, {"frequency_cm-1": 467, "symmetry": "E (⊥ c)", "relative_intensity": 3, "raman_active": true, "kinetic_energy": "O 85%"}, {"frequency_cm-1": 515, "symmetry": "E (⊥ c)", "relative_intensity": 19, "raman_active": true, "kinetic_energy": "O 79%, P 19%"}, {"frequency_cm-1": 516, "symmetry": "A2 (∥ c)", "relative_intensity": 0, "raman_active": false, "kinetic_energy": "O 67%, B 19%"}, {"frequency_cm-1": 524, "symmetry": "A1", "relative_intensity": null, "raman_active": true, "kinetic_energy": "O 58%, P 42%"}, {"frequency_cm-1": 551, "symmetry": "E (⊥ c)", "relative_intensity": 2, "raman_active": true, "kinetic_energy": "O 64%, P 19%, B 17%"}, {"frequency_cm-1": 553, "symmetry": "A2 (∥ c)", "relative_intensity": 24, "raman_active": false, "kinetic_energy": "O 59%, B 23%, P 17%"}, {"frequency_cm-1": 586, "symmetry": "E (⊥ c)", "relative_intensity": 1, "raman_active": true, "kinetic_energy": "O 69%, P 24%"}, {"frequency_cm-1": 618, "symmetry": "A2 (∥ c)", "relative_intensity": 1, "raman_active": false, "kinetic_energy": "O 73%"}, {"frequency_cm-1": 652, "symmetry": "E (⊥ c)", "relative_intensity": 15, "raman_active": true, "kinetic_energy": "O 87%"}, {"frequency_cm-1": 676, "symmetry": "A1", "relative_intensity": null, "raman_active": true, "kinetic_energy": "O 99%"}, {"frequency_cm-1": 757, "symmetry": "E (⊥ c)", "relative_intensity": 30, "raman_active": true, "kinetic_energy": "O 58%, B 34%"}, {"frequency_cm-1": 820, "symmetry": "A2 (∥ c)", "relative_intensity": 10, "raman_active": false, "kinetic_energy": "B 52%, O 48%", "motion": "stretches B–O"}, {"frequency_cm-1": 869, "symmetry": "E (⊥ c)", "relative_intensity": 41, "raman_active": true, "kinetic_energy": "B 64%, O 35%", "motion": "stretches B–O"}, {"frequency_cm-1": 897, "symmetry": "A2 (∥ c)", "relative_intensity": 36, "raman_active": false, "kinetic_energy": "P 42%, O 39%, B 18%", "motion": "stretches P–O"}, {"frequency_cm-1": 911, "symmetry": "E (⊥ c)", "relative_intensity": 85, "raman_active": true, "kinetic_energy": "O 77%, P 23%", "motion": "stretches P–O"}, {"frequency_cm-1": 973, "symmetry": "E (⊥ c)", "relative_intensity": 100, "raman_active": true, "kinetic_energy": "O 66%, B 24%", "motion": "stretches B–O and P–O"}, {"frequency_cm-1": 974, "symmetry": "A1", "relative_intensity": null, "raman_active": true, "kinetic_energy": "O 53%, B 47%"}, {"frequency_cm-1": 1041, "symmetry": "A2 (∥ c)", "relative_intensity": 84, "raman_active": false, "kinetic_energy": "B 53%, O 46%", "motion": "stretches B–O"}, {"frequency_cm-1": 1050, "symmetry": "E (⊥ c)", "relative_intensity": 45, "raman_active": true, "kinetic_energy": "O 54%, B 35%"}, {"frequency_cm-1": 1057, "symmetry": "A1", "relative_intensity": null, "raman_active": true, "kinetic_energy": "O 62%, B 35%", "motion": "stretches B–O"}, {"frequency_cm-1": 1095, "symmetry": "A1", "relative_intensity": null, "raman_active": true, "kinetic_energy": "O 64%, P 32%", "motion": "stretches P–O"}, {"frequency_cm-1": 1114, "symmetry": "E (⊥ c)", "relative_intensity": 2, "raman_active": true, "kinetic_energy": "O 50%, B 30%, P 20%", "motion": "stretches P–O"}, {"frequency_cm-1": 1179, "symmetry": "E (⊥ c)", "relative_intensity": 24, "raman_active": true, "kinetic_energy": "O 55%, P 31%", "motion": "stretches P–O"}, {"frequency_cm-1": 1194, "symmetry": "A2 (∥ c)", "relative_intensity": 50, "raman_active": false, "kinetic_energy": "O 55%, P 44%", "motion": "stretches P–O"}, {"frequency_cm-1": 1225, "symmetry": "E (⊥ c)", "relative_intensity": 3, "raman_active": true, "kinetic_energy": "O 50%, B 31%, P 18%", "motion": "stretches B–O and P–O"}]}}, "ground_state": {"method": "r²SCAN", "program": "dft", "energy_above_hull_meV_per_atom": 0, "magnetic_order": "none"}, "notes_on_the_results": {"notes": ["The second strongest line, at 911 cm⁻¹, is 85% as strong as the strongest, so a small error could make them change places. No line or strength counts as a value, since the structure is unstable.", "The Born charges, as means over directions and each element's atoms, are 2.56 for Ca, 2.53 for B, 3.49 for P and −1.72 for O. A line's dipole needn't follow from the mean Born charges, since their principal values run from −2.71 to −1.11 for O.", "An imaginary frequency means that in r²SCAN the crystal would distort along that vibration. Moving the atoms along the vibration at 117i cm⁻¹ would lower the space group to P3_1."]}, "run_times": {"this_property": ["r²SCAN DFPT Γ-point phonons, permittivity and Born charges with their ground state (24 atoms, 48 k-points, further k-points of its own for the field's response): 45 s on 16 vCPUs (AMD EPYC)."]}}